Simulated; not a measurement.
{"formula": "Ti3Ni3PdAs4", "space_group": "Pm", "property": "Bader charges", "method": {"name": "r²SCAN, with Bader's analysis of the density", "program": "our DFT code", "known_error": "In our tests on over 100 crystals, our DFT code's and VASP's mean charges of an element differed by 0.01 e in the median, and by about 0.3 e at most, in perchlorates, where our DFT code's match a calculation with all the electrons."}, "notes": ["Sites are numbered by element in the order of the structure's list, and are given only where an element's atoms differ by 0.05 e or more.", "A Bader charge is not an oxidation state: in a salt it's usually smaller, and in an alloy it also counts how the atoms share the space.", "Our own script averages the atoms' charges, and gives any maximum of the density on a bond between two like atoms of a non-metal or metalloid to those atoms.", "Electrons between the atoms, as in an electride, count as an atom's unless the density has a maximum there."], "structure": {"cell": {"a": 6.279, "b": 3.696, "c": 7.163, "beta": 90.66}, "sites": [["Ti", "1a", 0, 0, 0], ["Ti", "1a", 0.488, 0, 0.1226], ["Ti", "1b", 0.56, 0.5, 0.5029], ["Ni", "1a", 0.4011, 0, 0.7538], ["Ni", "1b", 0.1843, 0.5, 0.2487], ["Ni", "1b", 0.6463, 0.5, 0.8711], ["Pd", "1a", 0.8903, 0, 0.3847], ["As", "1a", 0.2826, 0, 0.4397], ["As", "1a", 0.7837, 0, 0.7087], ["As", "1b", 0.2689, 0.5, 0.9199], ["As", "1b", 0.7773, 0.5, 0.1765]], "relaxed_in": "r²SCAN", "starting_structure": "a calculated one from the Open Quantum Materials Database"}, "values": {"mean_charges_e": {"Ti": 1.45, "Ni": -0.17, "Pd": -0.42, "As": -0.86}, "charges_of_unlike_sites_e": {"Ti1": 1.43, "Ti2": 1.43, "Ti3": 1.49, "Ni1": -0.13, "Ni2": -0.18, "Ni3": -0.2, "As1": -0.84, "As2": -0.64, "As3": -0.92, "As4": -1.03}, "mean_basin_volumes_Å3": {"Ti": 10.2, "Ni": 12.5, "Pd": 18.1, "As": 20.0}}, "ground_state": {"method": "r²SCAN", "program": "our DFT code", "energy_above_hull_meV_per_atom": 9, "magnetic_order": "none"}, "run_times": {"this_property": ["Our DFT code, r²SCAN single point with Bader charges (11 atoms, 512 k-points): 34 s on 16 vCPUs (AMD EPYC)."]}}